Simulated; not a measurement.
{"formula": "Ti4C2SbSe", "space_group": "P-6m2", "property": "orbital make-up of the electronic states", "method": {"name": "r²SCAN, with Löwdin's projections of the states", "program": "our DFT code", "known_error": "In our tests on 61 crystals, our DFT code and VASP agreed within 0.05 eV on a centre and 1 point on a share nine times in ten, but another choice of orbitals often changes a share by 10 to 60% of itself, and typically moves a centre by 0.1 eV, or by 0.3 for an early metal's d and 0.7 for a metal's p."}, "notes": ["Our DFT code projects the states on free atoms' orbitals, made orthogonal by Löwdin's method, and our own script averages over energy, so counts and shares are approximate.", "A shell's centre is the mean energy of the middle 80% of its filled states, over all its element's atoms, and its marks are the means around their 10% and 90% points. Its count includes its share of the bonds, so a formally empty shell has one too.", "Energies are from the Fermi level, and states are counted down to −17 eV. A shell may have gaps between its marks, so its centre is a mean and needn't be a level. Weight in a distant band can pull a mark far out, and the centre too.", "Densities of states are of both spins, and are converged to about 5%, except beside narrow peaks and in dips. Those at the Fermi level are averaged over about 0.1 eV, so beside a steep edge they take in its tail.", "The rest of the states lies in shells that aren't named, such as most elements' outer s, or in no orbital, as between the atoms. Most metals' empty p shells aren't projected on, so their neighbours' counts and shares take in part of that weight.", "These states are calculated without spin–orbit coupling, which would split Sb 5p and Se 4p."], "structure": {"cell": {"a": 3.252, "c": 12.382}, "sites": [["Ti", "2g", 0, 0, 0.3525], ["Ti", "2h", "1/3", "2/3", 0.1772], ["C", "2i", "2/3", "1/3", 0.2638], ["Sb", "1a", 0, 0, 0], ["Se", "1d", "1/3", "2/3", 0.5]], "relaxed_in": "r²SCAN", "starting_structure": "a calculated one from the Open Quantum Materials Database"}, "values": {"filled_shells": {"Ti 3d": {"electrons_per_atom": 2.9, "centre_eV": -2.79, "lower_mark_eV": -7.3, "upper_mark_eV": -0.4}, "C 2p": {"electrons_per_atom": 3.4, "centre_eV": -3.61, "lower_mark_eV": -5.2, "upper_mark_eV": -2.7}, "Sb 5s": {"electrons_per_atom": 1.6, "centre_eV": -10.09, "lower_mark_eV": -12.5, "upper_mark_eV": -5.4}, "Sb 5p": {"electrons_per_atom": 3.5, "centre_eV": -3.89, "lower_mark_eV": -7.5, "upper_mark_eV": -1.2}, "Se 4p": {"electrons_per_atom": 4.6, "centre_eV": -4.72, "lower_mark_eV": -6.7, "upper_mark_eV": -2.2}}, "states_at_the_fermi_level_per_eV_per_atom": 0.45, "mean_states_per_eV_per_atom_in_ranges_from_the_fermi_level": {"−1.5 to 0 eV": 0.37, "−0.3 to 0 eV": 0.41, "0 to 0.3 eV": 0.6, "0 to 1.5 eV": 0.63}, "shares_at_the_fermi_level_percent": {"Ti 3d": 80, "Sb 5p": 13, "C 2p": 3, "Se 4p": 1, "Sb 5s": 1, "the rest": 3}, "states_at_the_fermi_level_per_eV_per_atom_of_its_element": {"Ti 3d": 0.72, "C 2p": 0.052, "Sb 5s": 0.02, "Sb 5p": 0.46, "Se 4p": 0.045}}, "ground_state": {"method": "r²SCAN", "program": "our DFT code", "energy_above_hull_meV_per_atom": 7, "magnetic_order": "none"}, "notes_on_the_results": {"notes": ["Within 1.5 eV of the Fermi level the density of states, per eV and atom and averaged over about 0.1 eV, is highest (1.09) at the upper end of that range. Within 1.5 eV of the Fermi level it is lowest (0.28) at −0.55 eV."]}, "run_times": {"this_property": ["Our DFT code, r²SCAN single point with density of states (8 atoms, 507 k-points, 3,174-point k-mesh for the density of states): 53 s on 4 vCPUs (AMD EPYC)."]}}